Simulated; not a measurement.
{"material": "amorphous SiO₂/largely crystalline HfO₂ with an oxide layer of Pr, at 3.6×10¹⁴ cations/cm²", "family": "thinner and thicker dipole layers between amorphous silica and largely crystalline hafnia", "design": {"dopant": "Pr", "codopant": null, "share": 50, "cations": 4}, "added_cations_1e14_per_cm2": {"Pr": 3.63}, "method": "Learned potentials made this structure. NEP89 quenched the two films, and PET-MAD relaxed them, and then, with every mass set to 25 u, melted the middle of the stack at 5000 K, held it at 3200 K for 4.5 ps, cooled it to 1400 K in 9 ps and then to 100 K, and relaxed it. r²SCAN in our DFT code at 500 eV (PAW, Γ point, dipole correction) then relaxed it for up to 12 steps, towards 0.12 eV/Å. Atoms tagged 0 stayed where the potentials put them, and those tagged 2 moved as one body. The undoped stacks' and crystalline oxides' values were calculated beforehand in our DFT code, with the same PAW files. A threshold shift is the vacuum step of a blank, which is the same stack with a layer of HfO₂, less this stack's. The learned potential is poor for open 4f shells, so it melted La in place of Pr, and only the DFT relaxation tells the two apart. There Pr is trivalent, with its 4f electrons held in the core, so their levels are left out of the gap. The blank's layer has as many cations as this one. What HSE06 adds to the blank is taken from a blank with eight. No cell was tested for whether bonds still join the silica to the hafnia.", "check_against_measurements": "At this dose the method failed its check. With La, Al and Y, mean shifts from the blank were 0.165 V off, where predicting no shift gives 0.166, though the three came out in the measured order. From the stack with no layer, which wasn't the check's zero, they were 0.05 V off. The measured values were interpolated or scaled from other doses, and the other elements and quantities are unchecked at this one. No measured shift was compared for Pr.", "limits": "There is no silicon channel, gate metal or fixed charge, and the layer was put at the interface by hand. The potentials have no explicit long-range electrostatics. PET-MAD's energies favour large dipoles more than r²SCAN's do, so it probably exaggerates differences between layers. The slab's free faces can set its gap. The melt's height is fixed by an assumed volume for each oxide, which the added thickness mostly repeats.", "note": "This is one small glass. Its step scatters from glass to glass by 0.6 to 1.2 V, depending on the layer, so only the mean of many is a prediction. A state's shares are as our DFT code divides it among the atoms, and another division would give other shares.", "caution": "Some of these results are doubtful; see the notes after them.", "zero_of_the_shifts": "The blank only adds HfO₂ to HfO₂, which should shift nothing, yet its vacuum step lies 0.21 ± 0.05 V from that of the stack with no layer, for an unknown cause. So the zero of these shifts is unsure by about that much, and those from the blank were mostly more negative than the measured ones.", "threshold_shift_of_all_cells_V": {"mean": -0.309, "standard_error": 0.072, "cells": 127, "mean_from_the_stack_with_no_layer": -0.095}, "r2SCAN": {"vacuum_step_hafnia_less_silica_eV": -2.167, "slab_gap_eV": 3.476, "highest_filled_state_shares": {"O": 0.95, "Si": 0.01, "Hf": 0.02, "Pr": 0.02}, "lowest_empty_state_shares": {"O": 0.39, "Si": 0.0, "Hf": 0.61, "Pr": 0.0}, "threshold_shift_V": 0.435, "largest_force_left_eV_per_angstrom": 1.017, "dopants": {"Pr": {"effective_coordination_number": 5.45, "oxygen_bond_angstrom": 2.408, "share_of_its_oxygens_on_Si": 0.35, "share_of_its_oxygens_on_Hf": 0.71}}, "Si_O_Si_bridges": 39, "oxygens_on_one_Si": 19, "O_O_bonds": 0}, "structure_from_the_learned_potentials": {"cell_angstrom": [10.5, 10.5, 28.0], "elements": "O O O O Si O O Si Si Si O O Si O O O O Si Si O O O O O Si Si O Si O O O O O Si Si Si O Si Si Si Si O O O O O O Si O O O O O O O O O O Si Si Si O O Si O O Si O O O Si O O O O O Hf O O Hf O O O O Hf O O O O O O O Hf O Hf O Hf O O Hf O O Hf Hf Hf Hf O Hf Hf O O Hf O O Hf O O O O O O Hf Hf O Hf O O O O O Hf Hf Hf O O Hf O Hf O O Hf O O O O O O Pr O Pr O O Pr Pr", "tags": "1011010000011000100100010110010101111111100011011001010111101110100100012111122221221221111122111222111211122112121221212111211212122222122112221111111111", "positions_angstrom": [[2.735, 7.6, 10.088], [8.428, 9.501, 7.487], [1.316, 2.475, 9.601], [10.473, 5.997, 13.247], [6.46, 1.243, 6.011], [6.536, 9.273, 12.103], [7.334, 5.438, 5.728], [0.918, 10.482, 6.525], [5.293, 10.36, 8.256], [8.407, 6.592, 6.186], [3.147, 2.494, 6.094], [2.181, 4.738, 13.05], [7.491, 8.197, 11.41], [2.041, 4.934, 6.064], [6.105, 4.55, 7.978], [6.341, 0.931, 7.603], [5.304, 0.13, 9.843], [0.314, 2.493, 8.338], [7.405, 8.448, 8.183], [1.426, 10.443, 10.259], [0.814, 1.424, 7.248], [8.409, 8.034, 5.356], [5.873, 8.886, 7.794], [4.909, 5.284, 10.153], [0.693, 5.272, 6.932], [3.913, 0.628, 17.133], [5.472, 1.676, 12.14], [3.574, 0.929, 6.139], [9.287, 2.164, 8.731], [5.222, 2.724, 9.735], [3.861, 0.274, 7.615], [2.933, 0.485, 15.792], [2.281, 0.068, 5.627], [0.42, 9.567, 9.311], [3.152, 7.958, 11.655], [1.29, 5.811, 12.295], [5.625, 0.434, 14.598], [1.333, 6.85, 9.62], [9.01, 1.244, 10.058], [8.678, 10.442, 17.165], [2.362, 9.476, 15.378], [7.872, 6.982, 7.678], [10.147, 10.115, 5.577], [5.003, 0.852, 5.341], [6.893, 6.652, 11.593], [0.242, 8.031, 9.795], [0.218, 3.897, 7.597], [5.857, 1.48, 10.609], [2.162, 1.875, 12.085], [9.927, 5.966, 6.161], [1.153, 6.205, 8.16], [8.92, 8.279, 12.235], [7.592, 0.254, 5.351], [3.605, 9.338, 12.285], [3.555, 4.084, 8.105], [7.498, 1.424, 10.528], [4.334, 6.922, 12.055], [5.588, 4.712, 12.703], [1.198, 1.467, 10.909], [6.264, 4.364, 6.346], [5.456, 5.844, 11.582], [9.484, 10.262, 9.592], [1.055, 5.651, 10.704], [4.898, 4.13, 9.018], [10.064, 1.6, 11.27], [6.743, 2.852, 5.896], [3.355, 4.049, 6.479], [1.781, 7.414, 12.482], [0.94, 9.397, 7.729], [4.732, 4.597, 5.791], [8.635, 9.6, 5.878], [7.545, 8.425, 9.798], [4.322, 9.412, 20.844], [7.614, 9.169, 17.015], [2.059, 8.834, 16.87], [2.464, 4.115, 18.894], [8.928, 4.006, 17.145], [7.091, 0.666, 22.603], [1.794, 9.41, 20.637], [0.551, 2.412, 22.226], [7.091, 7.668, 22.615], [5.475, 7.659, 18.62], [7.091, 4.161, 22.61], [4.648, 4.166, 22.652], [6.417, 9.472, 18.642], [4.648, 7.66, 22.654], [4.327, 2.414, 20.838], [8.063, 7.569, 19.031], [7.377, 2.723, 16.959], [5.53, 3.803, 15.167], [8.772, 0.816, 15.858], [0.293, 7.621, 18.817], [5.796, 2.413, 22.232], [9.57, 9.412, 20.846], [4.302, 4.174, 16.645], [8.056, 4.186, 19.043], [6.39, 2.414, 18.631], [4.649, 0.665, 22.654], [7.042, 5.921, 20.654], [5.795, 9.412, 22.235], [8.977, 4.105, 15.158], [2.899, 7.634, 18.931], [10.303, 8.021, 13.61], [0.546, 5.913, 22.228], [1.44, 2.263, 18.582], [1.172, 9.434, 18.611], [7.883, 5.906, 16.997], [3.208, 7.663, 21.123], [5.791, 5.914, 22.235], [5.405, 4.217, 18.543], [9.492, 7.51, 15.29], [8.455, 7.664, 21.137], [0.383, 0.718, 19.104], [7.041, 9.414, 20.65], [6.59, 5.941, 18.54], [4.325, 5.915, 20.835], [9.904, 4.166, 22.657], [5.269, 6.068, 16.69], [1.844, 7.666, 22.601], [4.663, 2.074, 17.187], [9.571, 5.916, 20.842], [1.617, 6.011, 18.517], [5.231, 9.285, 13.611], [5.563, 0.689, 19.178], [3.211, 4.164, 21.12], [6.181, 7.802, 14.475], [8.086, 0.568, 18.616], [1.798, 2.415, 20.637], [10.455, 5.657, 17.327], [1.845, 4.16, 22.594], [4.009, 7.666, 17.071], [3.213, 0.663, 21.121], [8.459, 4.165, 21.135], [9.904, 0.664, 22.655], [9.574, 2.416, 20.843], [0.55, 9.41, 22.227], [10.016, 9.513, 17.376], [8.462, 0.664, 21.132], [1.844, 0.661, 22.591], [2.787, 3.489, 15.552], [9.28, 7.494, 17.354], [1.795, 5.919, 20.642], [9.902, 7.661, 22.659], [7.047, 2.419, 20.648], [4.728, 9.712, 17.284], [3.657, 8.522, 15.059], [2.814, 0.683, 18.418], [6.921, 5.827, 14.617], [2.734, 5.969, 16.822], [7.217, 1.952, 14.645], [0.198, 3.03, 17.291], [1.108, 9.379, 14.392], [0.899, 4.645, 15.191], [3.847, 2.921, 13.256]]}, "structure_after_r2SCAN": {"cell_angstrom": [10.5, 10.5, 28.0], "elements": "O O O O Si O O Si Si Si O O Si O O O O Si Si O O O O O Si Si O Si O O O O O Si Si Si O Si Si Si Si O O O O O O Si O O O O O O O O O O Si Si Si O O Si O O Si O O O Si O O O O O Hf O O Hf O O O O Hf O O O O O O O Hf O Hf O Hf O O Hf O O Hf Hf Hf Hf O Hf Hf O O Hf O O Hf O O O O O O Hf Hf O Hf O O O O O Hf Hf Hf O O Hf O Hf O O Hf O O O O O O Pr O Pr O O Pr Pr", "tags": "1011010000011000100100010110010101111111100011011001010111101110100100012111122221221221111122111222111211122112121221212111211212122222122112221111111111", "positions_angstrom": [[2.592, 7.55, 10.085], [8.428, 9.501, 7.487], [1.284, 2.419, 9.631], [10.322, 5.613, 13.115], [6.46, 1.243, 6.011], [6.386, 9.084, 12.228], [7.334, 5.438, 5.728], [0.918, 10.482, 6.525], [5.293, 10.36, 8.256], [8.407, 6.592, 6.186], [3.147, 2.494, 6.094], [2.108, 4.55, 12.895], [7.33, 8.094, 11.391], [2.041, 4.934, 6.064], [6.105, 4.55, 7.978], [6.341, 0.931, 7.603], [5.266, 0.119, 9.842], [0.314, 2.493, 8.338], [7.405, 8.448, 8.183], [1.353, 10.36, 10.239], [0.814, 1.424, 7.248], [8.409, 8.034, 5.356], [5.873, 8.886, 7.794], [4.761, 5.334, 10.072], [0.693, 5.272, 6.932], [3.702, -0.196, 17.312], [5.522, 1.547, 12.134], [3.574, 0.929, 6.139], [9.287, 2.164, 8.731], [5.201, 2.754, 9.818], [3.861, 0.274, 7.615], [2.436, -0.192, 16.091], [2.281, 0.068, 5.627], [0.352, 9.511, 9.276], [2.914, 7.881, 11.652], [1.17, 5.612, 12.2], [5.246, -0.165, 14.689], [1.207, 6.802, 9.617], [8.974, 1.207, 10.002], [8.272, 9.606, 16.83], [1.97, 8.918, 15.314], [7.872, 6.982, 7.678], [10.147, 10.115, 5.577], [5.003, 0.852, 5.341], [6.737, 6.548, 11.515], [0.108, 7.98, 9.75], [0.218, 3.897, 7.597], [5.856, 1.447, 10.585], [1.963, 1.682, 12.145], [9.927, 5.966, 6.161], [1.153, 6.205, 8.16], [8.788, 8.108, 12.131], [7.592, 0.254, 5.351], [3.334, 9.247, 12.31], [3.555, 4.084, 8.105], [7.468, 1.396, 10.462], [4.191, 6.925, 12.042], [5.331, 4.607, 12.547], [1.094, 1.358, 10.89], [6.264, 4.364, 6.346], [5.273, 5.825, 11.516], [9.427, 10.226, 9.552], [0.914, 5.537, 10.611], [4.898, 4.13, 9.018], [9.977, 1.535, 11.25], [6.743, 2.852, 5.896], [3.355, 4.049, 6.479], [1.574, 7.214, 12.437], [0.94, 9.397, 7.729], [4.732, 4.597, 5.791], [8.635, 9.6, 5.878], [7.447, 8.426, 9.806], [3.816, 8.516, 20.473], [7.203, 8.335, 16.651], [1.62, 7.925, 16.596], [2.074, 3.255, 18.544], [8.599, 3.148, 16.762], [6.585, -0.23, 22.233], [1.287, 8.514, 20.267], [0.045, 1.516, 21.855], [6.584, 6.772, 22.244], [5.026, 6.762, 18.306], [6.584, 3.265, 22.239], [4.141, 3.27, 22.281], [6.025, 8.521, 18.249], [4.141, 6.764, 22.284], [3.82, 1.518, 20.468], [7.59, 6.74, 18.671], [6.996, 1.918, 16.58], [5.23, 3.08, 14.872], [8.468, -0.025, 15.535], [-0.136, 6.723, 18.491], [5.29, 1.517, 21.862], [9.063, 8.516, 20.476], [3.905, 3.377, 16.317], [7.658, 3.27, 18.673], [6.018, 1.649, 18.234], [4.143, -0.231, 22.284], [6.536, 5.025, 20.284], [5.288, 8.516, 21.865], [8.637, 3.295, 14.791], [2.474, 6.709, 18.581], [9.987, 7.611, 13.56], [0.04, 5.017, 21.858], [1.179, 1.367, 18.113], [0.725, 8.565, 18.289], [7.523, 5.025, 16.695], [2.702, 6.766, 20.753], [5.284, 5.017, 21.865], [5.014, 3.426, 18.25], [8.942, 6.832, 15.005], [7.949, 6.768, 20.766], [-0.005, -0.079, 18.561], [6.534, 8.518, 20.28], [6.162, 5.093, 18.186], [3.819, 5.018, 20.465], [9.397, 3.27, 22.286], [4.902, 5.247, 16.358], [1.338, 6.77, 22.231], [4.114, 1.405, 17.08], [9.065, 5.02, 20.472], [1.205, 5.136, 18.135], [4.925, 8.76, 13.62], [5.118, -0.162, 18.562], [2.705, 3.268, 20.75], [5.751, 7.218, 14.495], [7.656, -0.289, 18.284], [1.291, 1.519, 20.267], [10.087, 4.848, 16.856], [1.338, 3.264, 22.224], [3.598, 6.831, 16.697], [2.707, -0.233, 20.75], [7.953, 3.269, 20.764], [9.398, -0.232, 22.284], [9.067, 1.52, 20.472], [0.043, 8.514, 21.857], [9.567, 8.626, 17.096], [7.955, -0.232, 20.762], [1.338, -0.236, 22.221], [2.502, 2.751, 15.094], [8.878, 6.637, 17.038], [1.289, 5.023, 20.271], [9.396, 6.765, 22.288], [6.54, 1.522, 20.278], [4.291, 8.77, 17.043], [3.215, 7.987, 14.813], [2.566, -0.289, 18.594], [6.581, 5.214, 14.428], [2.345, 5.105, 16.447], [6.924, 1.216, 14.286], [-0.086, 2.265, 16.903], [0.682, 8.993, 14.372], [0.551, 3.854, 14.753], [3.735, 2.782, 13.003]]}, "notes_on_the_results": {"known_limit": "Where our DFT code holds a lanthanide's 4f shell in the core, it uses pslibrary's PAW files with an added f projector. That projector was set by agreement with VASP, so a repeat in VASP isn't wholly independent. "}, "run_times": ["melt and quench of 2 cells with the learned potential PET-MAD, 64 runs (154 atoms): 2,975 to 7,373 s each on 4 vCPUs (AMD EPYC, Intel Xeon).", "r²SCAN relaxation in our DFT code, 128 runs (154 atoms): 126 to 710 s each on 16 vCPUs (AMD EPYC, Intel Xeon).", "HSE06 single point in our DFT code, 4 runs (154 atoms): 412 to 942 s each on 16 vCPUs (AMD EPYC, Intel Xeon)."]}